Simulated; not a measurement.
{"step": "C2H6* → C2H5* + H*", "face": "Mo(110)", "about": "Part of a network of reactions for the thermal atomic layer deposition of Mo on itself. The slab was cut from the crystal at rev-vdW-DF2's lattice (a = 3.149 Å), and is 6.7 Å thick, with its lowest 50% of atoms held. In rev-vdW-DF2's tests of this slab with Cl, CO and an adatom, a finer k-mesh than the energies' moved an energy of adsorption by up to 0.03 eV (1.5%), a wider cell (where the site was the same) by 0.02 eV (0.8%), and more held layers by 0.02 eV (0.9%), where the percentages are of those energies' mean size. ", "method": "Plane-wave PAW DFT in our DFT code. rev-vdW-DF2 made the structures and vibrations, from starts that learned potentials proposed, and r²SCAN+rVV10, optB88-vdW and RPBE are single points on those structures. optB88-vdW is close kin to rev-vdW-DF2, so their agreement shows little, and RPBE has no dispersion, so it binds large fragments too weakly. A star marks what is adsorbed. Each fragment is alone in its cell on a clean face, where a film that grows is crowded and rough. Energies are electronic, with no zero-point energy unless they say so. The slab is Mo64, with its lowest 32 atoms held, in a cell of 1.12 nm² by 25 Å, with a dipole correction. Its k-mesh is 2×2 shifted for structures and 3×3 for energies, which are extrapolated from a Gaussian smearing of 0.2 eV. Each energy had a search for lower electronic states. rev-vdW-DF2's also tested for a magnet, and the other methods have spin only where it found one. Wavenumbers are with the slab held still, so by the reduced mass the stretch of a bond to one of its atoms is too low, by up to about half where that atom is much the lighter. Reactants and products are each at their lowest found, and apart, from runs that aren't among those timed here. Free molecules and solids were relaxed in rev-vdW-DF2 too, in cells and meshes of their own, and each method has one cutoff for them and the slab. Atoms count as bonded within 1.22 times the sum of their covalent radii plus 0.1 Å, and hollows of different stacking aren't told apart.", "search": "The learned potential PET-MAD began 18 scans and 40 guesses with the bonds half made, and refined the lowest, which it also tried at 24 other places. Another learned potential climbed from 32 copies of the lowest tops. DFT tried 3 of the lowest paths, and a lower one may exist. Moves between sites and conformers are taken to be faster than the step. One calculator jumped between all these structures, which is the likely cause of any warning on its trajectory's energy.", "known_errors": ["Against 15 barriers of small molecules on Ru, Rh, Ir and NiAl, derived from measurements (three are those of functionals that match molecular beams, one of them RPBE), the mean absolute error was 0.41 eV (46% of the mean size) in rev-vdW-DF2, 0.50 (55%) in r²SCAN+rVV10, 0.35 (39%) in optB88-vdW and 0.16 (18%) in RPBE. On average rev-vdW-DF2 put the 7 from the gas 0.56 eV (77%) too low, the 5 splittings on the surface 0.29 eV (31%) too low and the 3 recombinations 0.28 eV (22%) too high. In rev-vdW-DF2, 29 differences between them of over 0.2 eV (0.87 on average) were 58% off, and 86% had the right sign. So rev-vdW-DF2 missed our pass mark (0.2 eV and 25%, with differences under 50% off and 85% right in sign). RPBE met it. Trends between faces are barely tested. No measured case had a halogen, a precursor or a large ligand, or was on Mo or a silicide.", "A random 162 steps were searched again on PET-MAD alone, about three times as hard and from another seed. In rev-vdW-DF2 its top was over 0.1 eV lower (about 14% of a typical barrier) in 24, and that much higher in 11. Only 10 of the lower ones were converged saddles that lead to the products, and those were at most 0.5 eV lower.", "As a test of the program alone, VASP made r²SCAN+rVV10 single points on the same structures for 1099 steps of smaller fragments without spin. Its barriers differed from our DFT code's by a mean 0.004 eV (0.6% of their mean size), and by at most 0.03."], "outcome": "The top is a saddle that was converged on DFT's forces, with a negative curvature along its mode. DFT relaxations from its two sides gave the structures before and after it. Those could stop at 0.05 eV/Å, so either may be a shelf and no true minimum.", "top_above_the_reactants_eV": {"rev-vdW-DF2": 0.65, "r²SCAN+rVV10": 0.63, "optB88-vdW": 0.76, "RPBE": 0.91, "range": "0.28 eV, 38% of their mean size (0.13 eV without RPBE)"}, "top_above_the_free_molecule_eV": {"rev-vdW-DF2": 0.4, "r²SCAN+rVV10": 0.31, "optB88-vdW": 0.46, "RPBE": 1.13, "range": "0.82 eV, 143% of their mean size (0.15 eV without RPBE)", "signs": "agree"}, "reaction_energy_eV": {"rev-vdW-DF2": -0.76, "r²SCAN+rVV10": -0.92, "optB88-vdW": -0.6, "RPBE": -0.3, "range": "0.62 eV, 96% of their mean size (0.32 eV without RPBE)", "signs": "agree"}, "rates": {"about": "By transition-state theory, at kT/h over the highest in free energy of the top and the two sides, with no tunnelling, diffusion or count of equivalent paths. Where two fragments meet, a constant is per site, and is to be multiplied by both coverages. The adsorbate's atoms vibrate harmonically on a rigid slab, with imaginary modes and those under 50 cm⁻¹ raised to that, which understates the entropy of what is loosely bound.", "°C": [200, 300, 400], "forward": {"rev-vdW-DF2_zero_point_change_to_the_top_eV": -0.16, "rev-vdW-DF2_prefactor_over_the_top_at_300_°C_per_s": "3.2e+11", "log10_rate_constant_per_s": {"rev-vdW-DF2": [6.2, 7.2, 7.9], "r²SCAN+rVV10": [6.5, 7.4, 8.0], "optB88-vdW": [5.1, 6.2, 7.0], "RPBE": [3.5, 4.9, 5.9], "range": [3.0, 2.5, 2.1], "range_without_RPBE": [1.4, 1.2, 1.0]}}, "backward": {"rev-vdW-DF2_zero_point_change_to_the_top_eV": 0.0, "rev-vdW-DF2_prefactor_over_the_top_at_300_°C_per_s": "1.2e+14", "log10_rate_constant_per_s": {"rev-vdW-DF2": [-1.1, 1.6, 3.5], "r²SCAN+rVV10": [-2.5, 0.5, 2.6], "optB88-vdW": [-0.5, 2.1, 4.0], "RPBE": [1.1, 3.4, 5.1], "range": [3.6, 2.9, 2.5], "range_without_RPBE": [2.0, 1.6, 1.4]}}, "from_the_gas": {"about": "Of an ideal gas that is trapped at every collision, and then either leaves or takes this step, on 15 sites a nm².", "collisions_per_site_and_s_at_10_Pa": [15000.0, 13000.0, 12000.0], "log10_chance_per_collision": {"rev-vdW-DF2": [-5.4, -4.8, -4.3], "r²SCAN+rVV10": [-4.4, -4.0, -3.6], "optB88-vdW": [-6.1, -5.4, -4.8], "RPBE": [-13.1, -11.2, -9.8], "range": [8.7, 7.2, 6.2], "range_without_RPBE": [1.7, 1.4, 1.2]}}}, "in_rev-vdW-DF2": {"apart": {"C2H6*": "no bond to the slab", "C2H5*": "C to 3 Mo; H to 1 Mo (×3); C to 1 Mo", "H*": "H to 3 Mo"}, "along_the_path": {"before": {"eV_against_the_top_on_the_structures_mesh": -0.6, "parting_C1–H2_Å": 1.12, "bonded": "no bond to the slab"}, "top": {"eV_against_the_top_on_the_structures_mesh": 0.0, "parting_C1–H2_Å": 1.53, "bonded": "C to 2 Mo; H to 3 Mo"}, "after": {"eV_against_the_top_on_the_structures_mesh": -1.11, "parting_C1–H2_Å": 2.56, "bonded": "C to 2 Mo; H to 3 Mo; C to 1 Mo; H to 1 Mo"}}, "at_the_top": {"bonds_to_the_slab_Å": {"C1–Mo(s)": [2.56, 2.57], "H2–Mo(s)": [1.96, 1.97, 2.11]}, "own_bonds_Å": {"C1–H3": 1.11, "C1–H4": 1.11, "C1–C5": 1.52, "C5–H6": 1.1, "C5–H7": 1.1, "C5–H8": 1.1}, "bader_charge_e": -0.41, "bader_charges_e": {"C1": -0.28, "H2": -0.21, "H3": 0.02, "H4": 0.0, "C5": 0.03, "H6": 0.01, "H7": 0.0, "H8": 0.01}, "work_function_eV": {"clean": 4.84, "with_it": 4.43}, "d_band_centre_of_the_bonded_atoms_when_clean_eV": -0.21, "largest_move_of_a_slab_atom_Å": 0.09, "wavenumbers_cm-1": "878i 46 94 125 198 238 320 428 854 917 967 1005 1109 1185 1269 1337 1355 1429 1432 2804 2892 2925 2993 3002", "structure_Å": "C1 0.00 0.00 2.24; H2 -0.02 -1.05 1.14; H3 0.75 0.80 2.34; H4 -0.99 0.51 2.30; C5 0.16 -1.07 3.32; H6 1.14 -1.56 3.24; H7 -0.61 -1.85 3.23; H8 0.09 -0.61 4.32; Mo(s) -1.36 -0.09 0.08; Mo(s) 1.38 -0.18 0.08; Mo(s) -0.45 -2.76 -0.04"}}, "notes": ["In RPBE the reactant lies above the free molecule at this structure, so that method's rates here mean little.", "No barrier was sought between the gas and its adsorbed state."], "run_times": ["a search for a fragment's poses with the learned potential PET-MAD (72 atoms): 73 s on 16 vCPUs (AMD EPYC).", "a search for a step's saddles with the learned potential PET-MAD (72 atoms): 684 s on 16 vCPUs (AMD EPYC).", "rev-vdW-DF2 search for a saddle and its ends in our DFT code, with the learned potential PET-MAD choosing the steps (72 atoms): 772 s on 16 vCPUs (AMD EPYC).", "rev-vdW-DF2 relaxation of a slab in our DFT code (64 atoms): 29 s on 16 vCPUs (AMD EPYC).", "rev-vdW-DF2 single point on a slab in our DFT code, with a search for lower electronic states, 3 runs (64 to 72 atoms): 20 to 281 s each on 16 vCPUs (AMD EPYC).", "r²SCAN+rVV10 single point on a slab in our DFT code, with a search for lower electronic states, 2 runs (64 to 72 atoms): 141 to 166 s each on 16 vCPUs (AMD EPYC).", "optB88-vdW single point on a slab in our DFT code, with a search for lower electronic states, 2 runs (64 to 72 atoms): 41 to 46 s each on 16 vCPUs (AMD EPYC).", "RPBE single point on a slab in our DFT code, with a search for lower electronic states, 2 runs (64 to 72 atoms): 36 to 45 s each on 16 vCPUs (AMD EPYC).", "searches for saddles and their ends with a learned potential, and not DFT (72 atoms): 19 s on one shared H100.", "rev-vdW-DF2 force constants of an adsorbate by finite differences in our DFT code, 2 runs (72 atoms): 289 to 319 s each on 16 vCPUs (AMD EPYC)."]}